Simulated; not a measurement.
{"material": "amorphous SiO₂/largely crystalline HfO₂ with an oxide layer of 50% Al and 50% Tc", "family": "dipole layers between amorphous silica and largely crystalline hafnia", "design": {"dopant": "Tc", "codopant": "Al", "share": 50}, "added_cations_1e14_per_cm2": {"Al": 3.63, "Tc": 3.63}, "method": "Learned potentials made this structure. NEP89 quenched the two films, and PET-MAD relaxed them, and then, with every mass set to 25 u, melted the middle of the stack at 5000 K, held it at 3200 K for 4.5 ps, cooled it to 1400 K in 9 ps and then to 100 K, and relaxed it. r²SCAN at 500 eV (PAW, Γ point, dipole correction) then relaxed it for up to 12 steps, towards 0.12 eV/Å. Atoms tagged 0 stayed where the potentials put them, and those tagged 2 moved as one body. The undoped stacks' and crystalline oxides' values were calculated beforehand in the DFT code, with the same PAW files. A threshold shift is the vacuum step of a blank, which is the same stack with a layer of HfO₂, less this stack's. In trials with Tc alone, no chain of bonds joined the silica to the hafnia in 8 of 11 cells. The shift of such a cell is that of two separate faces with the oxide between them, and not of a bonded gate stack.", "check_against_measurements": "This method missed its check: for six elements, differences between mean shifts were 0.32 V off, where 0.25 was allowed and predicting no change gives 0.44. That supports a large change's direction, and not its size. The other quantities are unchecked. Measured with Al alone, in other stacks: +40 mV for each 10¹⁴/cm² (Suarez-Segovia et al., IEEE Electron Device Letters), and +0.12 V for 0.56 nm of its oxide (Zheng et al., IEEE Transactions on Electron Devices, 2022). No measured shift was compared for Tc.", "limits": "There is no silicon channel, gate metal or fixed charge, and the layer was put at the interface by hand. The potentials have no explicit long-range electrostatics. PET-MAD's energies favour large dipoles more than r²SCAN's do, so it probably exaggerates differences between layers. The slab's free faces can set its gap. The melt's height is fixed by an assumed volume for each oxide, which the added thickness mostly repeats.", "note": "This is one small glass. Its step scatters from glass to glass by 0.6 to 1.2 V, depending on the layer, so only the mean of many is a prediction. A state's shares are as the DFT code divides it among the atoms, and another division would give other shares.", "zero_of_the_shifts": "The blank only adds HfO₂ to HfO₂, which should shift nothing, yet its vacuum step lies 0.26 ± 0.05 V from that of the stack with no layer, for an unknown cause. So the zero of these shifts is unsure by about that much, and those from the blank were mostly more negative than the measured ones.", "r2SCAN": {"vacuum_step_hafnia_less_silica_eV": -1.664, "slab_gap_eV": 1.199, "highest_filled_state_shares": {"O": 0.94, "Si": 0.0, "Hf": 0.04, "Al": 0.01, "Tc": 0.0}, "lowest_empty_state_shares": {"O": 0.49, "Si": 0.0, "Hf": 0.01, "Al": 0.01, "Tc": 0.49}, "threshold_shift_V": 0.435, "largest_force_left_eV_per_angstrom": 0.427, "dopants": {"Al": {"effective_coordination_number": 4.54, "oxygen_bond_angstrom": 1.816, "share_of_its_oxygens_on_Si": 0.12, "share_of_its_oxygens_on_Hf": 0.53}, "Tc": {"effective_coordination_number": 3.9, "oxygen_bond_angstrom": 1.72, "share_of_its_oxygens_on_Si": 0.0, "share_of_its_oxygens_on_Hf": 0.19}}, "Si_O_Si_bridges": 47, "oxygens_on_one_Si": 2, "O_O_bonds": 0}, "structure_from_the_learned_potentials": {"cell_angstrom": [10.5, 10.5, 31.0], "elements": "O Si O O Si Si O O O O O Si O Si O Si O O Si O O O O Si Si O Si O Si O Si O O O Si Si O O Si O O O Si O Si O Si Si Si O O O Si Si O O O Si O O O O O O O Si O O O O O O O O O Hf Hf O O O O O O O O Hf O O O O O O O Hf O O O O O O Hf Hf O O O O Hf O Hf Hf O O O Hf Hf O O O O Hf O O O Hf O Hf O O O Hf Hf Hf O Hf O Hf O Hf Hf Hf Hf O O Hf O Al O Al O O O O Tc Tc O O O O O O Tc Al O O O O O Tc O Al O O", "tags": "1000001100100110001011011011110010101011100100010011000011100010000010102122111222221221122212122111122111111221111212211121222222222211112211111111111111111111111111111111", "positions_angstrom": [[8.452, 9.354, 9.886], [5.124, 1.172, 6.479], [5.323, 3.706, 8.817], [8.865, 1.651, 6.182], [7.66, 2.62, 6.701], [10.136, 1.412, 7.152], [8.001, 1.205, 12.544], [3.585, 0.348, 10.938], [8.237, 4.099, 6.448], [4.528, 6.225, 8.823], [10.238, 8.398, 12.406], [8.641, 9.618, 8.309], [7.549, 8.554, 5.457], [3.84, 1.283, 12.293], [3.676, 2.795, 11.767], [0.167, 6.698, 8.843], [8.772, 8.165, 7.607], [3.753, 8.69, 9.284], [2.829, 9.982, 9.752], [9.89, 0.076, 8.03], [10.001, 4.18, 10.463], [5.363, 1.106, 12.813], [0.75, 8.021, 8.047], [9.561, 7.106, 11.767], [0.856, 9.51, 12.089], [2.434, 0.303, 8.343], [7.318, 8.589, 10.779], [7.987, 7.421, 11.663], [2.468, 3.582, 11.097], [3.213, 4.615, 10.159], [5.025, 7.752, 8.868], [9.002, 6.321, 5.639], [6.315, 1.693, 10.487], [10.246, 2.674, 8.181], [9.511, 1.551, 12.125], [6.013, 2.256, 9.014], [0.129, 0.442, 12.522], [3.163, 4.462, 7.42], [10.459, 2.778, 9.766], [1.519, 4.367, 12.157], [6.592, 9.728, 11.626], [3.552, 1.296, 6.099], [1.809, 5.321, 7.118], [2.95, 1.224, 13.615], [9.44, 5.14, 6.667], [1.423, 5.681, 8.67], [2.34, 0.419, 6.733], [10.402, 4.346, 12.049], [8.935, 7.883, 5.998], [7.305, 10.165, 7.584], [1.46, 9.516, 10.567], [9.874, 2.998, 12.802], [4.047, 4.688, 8.812], [1.264, 8.144, 6.498], [5.156, 1.198, 8.117], [0.493, 4.634, 6.397], [6.23, 7.846, 9.894], [6.6, 0.824, 11.838], [9.569, 1.643, 10.504], [9.471, 5.82, 8.145], [0.996, 1.225, 6.327], [10.416, 8.448, 5.594], [9.771, 5.724, 12.593], [2.024, 6.709, 6.251], [6.22, 2.295, 5.989], [6.49, 9.203, 6.536], [7.465, 2.416, 8.305], [5.609, 8.139, 7.392], [10.278, 7.002, 10.334], [2.268, 9.375, 6.21], [1.521, 2.584, 10.2], [5.518, 10.246, 5.802], [4.439, 5.049, 25.493], [2.825, 10.16, 19.552], [6.923, 10.298, 23.725], [8.398, 3.298, 25.112], [8.952, 6.818, 21.617], [2.175, 9.84, 15.951], [2.588, 3.372, 19.88], [1.674, 3.295, 23.726], [4.441, 8.547, 25.489], [6.92, 3.299, 23.729], [9.646, 3.307, 23.525], [4.442, 1.548, 25.49], [7.13, 6.794, 20.592], [5.808, 5.049, 24.02], [4.399, 10.3, 23.532], [8.233, 8.703, 21.604], [5.561, 1.436, 21.89], [1.674, 6.795, 23.728], [1.999, 1.543, 25.54], [9.693, 1.55, 25.478], [5.498, 8.591, 21.845], [0.56, 5.046, 24.011], [0.326, 10.346, 19.935], [7.253, 8.55, 25.54], [1.998, 5.043, 25.541], [0.355, 1.601, 21.83], [10.243, 7.002, 20.12], [3.035, 1.478, 21.484], [6.984, 8.686, 19.871], [0.563, 8.544, 24.009], [4.395, 6.8, 23.534], [8.228, 4.875, 21.614], [5.505, 5.046, 21.864], [1.474, 1.648, 17.808], [9.404, 10.356, 21.404], [0.123, 5.281, 18.369], [6.789, 4.86, 20.099], [0.564, 1.544, 24.008], [7.254, 1.547, 25.539], [8.246, 1.581, 21.747], [8.232, 8.04, 18.494], [4.204, 10.235, 21.437], [4.074, 3.391, 21.398], [1.999, 8.546, 25.54], [1.684, 6.987, 15.638], [6.922, 6.798, 23.73], [1.676, 10.296, 23.723], [1.562, 1.53, 20.106], [5.258, 2.439, 15.748], [2.489, 6.808, 19.799], [9.692, 5.051, 25.485], [9.416, 3.219, 21.467], [9.694, 8.547, 25.48], [8.399, 6.796, 25.113], [4.394, 3.304, 23.534], [9.646, 6.799, 23.524], [7.252, 5.048, 25.543], [3.144, 3.294, 25.118], [8.4, 10.297, 25.11], [5.811, 1.548, 24.018], [9.649, 10.299, 23.524], [3.146, 10.294, 25.116], [0.3, 8.664, 21.92], [1.436, 5.043, 20.105], [2.967, 8.545, 21.556], [4.198, 6.829, 21.283], [3.146, 6.794, 25.118], [5.812, 8.549, 24.018], [6.796, 1.545, 20.223], [3.363, 8.191, 17.521], [0.309, 4.924, 21.792], [1.382, 8.542, 20.223], [0.59, 1.225, 15.167], [4.185, 9.584, 18.521], [1.929, 9.312, 13.254], [9.402, 6.713, 18.535], [3.01, 5.154, 21.601], [4.901, 5.736, 19.442], [7.091, 0.42, 15.506], [8.105, 3.159, 19.724], [0.662, 2.381, 16.478], [4.229, 6.625, 17.946], [9.581, 2.902, 17.069], [8.027, 10.469, 19.845], [4.976, 8.118, 19.261], [5.5, 6.525, 16.874], [5.512, 3.201, 19.99], [3.082, 5.494, 17.46], [1.178, 8.405, 16.361], [1.9, 0.135, 14.359], [1.532, 3.692, 15.955], [6.784, 1.687, 17.958], [4.733, 10.484, 17.076], [8.175, 5.326, 18.554], [0.651, 8.116, 18.034], [5.977, 1.144, 16.531], [10.234, 8.779, 15.599], [9.366, 3.962, 18.566], [0.083, 3.143, 19.745], [5.419, 10.463, 19.726]]}, "structure_after_r2SCAN": {"cell_angstrom": [10.5, 10.5, 31.0], "elements": "O Si O O Si Si O O O O O Si O Si O Si O O Si O O O O Si Si O Si O Si O Si O O O Si Si O O Si O O O Si O Si O Si Si Si O O O Si Si O O O Si O O O O O O O Si O O O O O O O O O Hf Hf O O O O O O O O Hf O O O O O O O Hf O O O O O O Hf Hf O O O O Hf O Hf Hf O O O Hf Hf O O O O Hf O O O Hf O Hf O O O Hf Hf Hf O Hf O Hf O Hf Hf Hf Hf O O Hf O Al O Al O O O O Tc Tc O O O O O O Tc Al O O O O O Tc O Al O O", "tags": "1000001100100110001011011011110010101011100100010011000011100010000010102122111222221221122212122111122111111221111212211121222222222211112211111111111111111111111111111111", "positions_angstrom": [[8.428, 9.365, 9.886], [5.124, 1.172, 6.479], [5.323, 3.706, 8.817], [8.865, 1.651, 6.182], [7.66, 2.62, 6.701], [10.136, 1.412, 7.152], [8.093, 1.182, 12.546], [3.659, 0.365, 10.907], [8.237, 4.099, 6.448], [4.528, 6.225, 8.823], [10.06, 8.534, 12.304], [8.641, 9.618, 8.309], [7.549, 8.554, 5.457], [3.897, 1.173, 12.343], [3.296, 2.656, 12.13], [0.167, 6.698, 8.843], [8.772, 8.165, 7.607], [3.753, 8.69, 9.284], [2.85, 9.992, 9.746], [9.89, 0.076, 8.03], [9.918, 4.168, 10.452], [5.462, 1.311, 12.747], [0.75, 8.021, 8.047], [9.507, 7.144, 11.745], [0.834, 9.501, 12.069], [2.434, 0.303, 8.343], [7.294, 8.62, 10.792], [7.922, 7.397, 11.636], [2.419, 3.569, 11.154], [3.348, 4.467, 10.23], [5.025, 7.752, 8.868], [9.002, 6.321, 5.639], [6.39, 1.7, 10.461], [10.246, 2.674, 8.181], [9.607, 1.54, 12.14], [6.013, 2.256, 9.014], [0.261, 0.476, 12.559], [3.163, 4.462, 7.42], [10.434, 2.781, 9.766], [1.47, 4.515, 12.065], [6.591, 9.764, 11.661], [3.552, 1.296, 6.099], [1.809, 5.321, 7.118], [3.314, 0.586, 13.715], [9.44, 5.14, 6.667], [1.423, 5.681, 8.67], [2.34, 0.419, 6.733], [10.357, 4.391, 12.019], [8.935, 7.883, 5.998], [7.305, 10.165, 7.584], [1.475, 9.569, 10.56], [9.937, 3.011, 12.786], [4.047, 4.688, 8.812], [1.264, 8.144, 6.498], [5.156, 1.198, 8.117], [0.493, 4.634, 6.397], [6.201, 7.89, 9.908], [6.684, 0.87, 11.825], [9.621, 1.606, 10.516], [9.471, 5.82, 8.145], [0.996, 1.225, 6.327], [10.416, 8.448, 5.594], [9.726, 5.766, 12.578], [2.024, 6.709, 6.251], [6.22, 2.295, 5.989], [6.49, 9.203, 6.536], [7.465, 2.416, 8.305], [5.609, 8.139, 7.392], [10.276, 7.0, 10.337], [2.268, 9.375, 6.21], [1.499, 2.632, 10.187], [5.518, 10.246, 5.802], [5.734, 4.346, 25.707], [4.099, 9.435, 19.807], [8.219, 9.595, 23.94], [9.694, 2.596, 25.326], [10.283, 6.125, 21.804], [3.115, 8.69, 15.67], [3.885, 2.635, 20.102], [2.969, 2.592, 23.941], [5.736, 7.844, 25.704], [8.216, 2.597, 23.944], [10.941, 2.604, 23.739], [5.737, 0.845, 25.704], [8.453, 6.106, 20.804], [7.104, 4.346, 24.234], [5.694, 9.598, 23.747], [9.53, 8.004, 21.799], [6.851, 0.728, 22.095], [2.969, 6.092, 23.943], [3.294, 0.84, 25.754], [10.989, 0.848, 25.693], [6.783, 7.877, 22.042], [1.855, 4.343, 24.226], [1.607, 9.611, 20.152], [8.548, 7.847, 25.755], [3.293, 4.34, 25.756], [1.642, 0.892, 22.047], [11.551, 6.378, 20.274], [4.323, 0.764, 21.71], [8.275, 7.975, 20.044], [1.858, 7.842, 24.223], [5.69, 6.098, 23.748], [9.521, 4.176, 21.82], [6.8, 4.358, 22.084], [2.696, 0.888, 18.033], [10.669, 9.652, 21.612], [1.425, 4.548, 18.606], [8.087, 4.188, 20.298], [1.859, 0.842, 24.223], [8.549, 0.845, 25.754], [9.527, 0.885, 21.95], [9.489, 7.34, 18.67], [5.504, 9.524, 21.655], [5.369, 2.68, 21.617], [3.294, 7.844, 25.754], [3.085, 5.824, 15.763], [8.218, 6.095, 23.944], [2.971, 9.593, 23.938], [2.849, 0.813, 20.355], [5.998, 2.1, 16.486], [3.787, 6.135, 20.027], [10.987, 4.348, 25.7], [10.698, 2.524, 21.686], [10.989, 7.844, 25.695], [9.695, 6.094, 25.327], [5.689, 2.601, 23.749], [10.941, 6.097, 23.738], [8.547, 4.345, 25.757], [4.439, 2.592, 25.333], [9.695, 9.594, 25.324], [7.106, 0.845, 24.232], [10.944, 9.596, 23.738], [4.441, 9.592, 25.33], [1.579, 7.936, 22.153], [2.749, 4.327, 20.281], [4.246, 7.844, 21.824], [5.485, 6.106, 21.53], [4.441, 6.092, 25.333], [7.107, 7.846, 24.232], [8.068, 0.844, 20.421], [4.557, 7.463, 17.731], [1.597, 4.249, 21.966], [2.688, 7.838, 20.509], [1.426, 0.203, 15.616], [5.41, 8.866, 18.725], [1.894, 8.914, 13.113], [10.723, 6.051, 18.686], [4.296, 4.435, 21.806], [6.187, 5.06, 19.705], [7.736, 0.265, 15.461], [9.384, 2.458, 19.92], [1.785, 1.503, 16.713], [5.411, 5.91, 18.209], [10.809, 2.222, 17.322], [9.307, 9.778, 20.048], [6.27, 7.43, 19.393], [6.613, 5.727, 17.07], [6.804, 2.515, 20.211], [4.266, 4.706, 17.892], [2.258, 7.203, 16.195], [2.516, -0.71, 14.408], [2.704, 2.632, 15.93], [7.951, 0.963, 18.13], [5.758, 9.894, 17.301], [9.482, 4.656, 18.767], [1.689, 7.156, 17.871], [6.862, 0.708, 16.813], [11.342, 7.172, 15.309], [10.65, 3.283, 18.815], [1.37, 2.418, 19.967], [6.683, 9.765, 19.921]]}, "run_times": ["melt and quench of 2 cells with the learned potential PET-MAD, 64 runs (172 atoms): 3,551 to 6,414 s each on 4 vCPUs (AMD EPYC, Intel Xeon).", "r²SCAN relaxation, 128 runs (172 atoms): 168 to 1,793 s each on 16 vCPUs (AMD EPYC, Intel Xeon).", "HSE06 single point, 2 runs (172 atoms): 1,101 to 1,253 s each on 16 vCPUs (AMD EPYC, Intel Xeon)."]}